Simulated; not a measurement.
{"series": "dissociative adsorption, as the site changes (reaction: In(CH₃)₃(g) → In(CH₃)₂* + CH₃*; crystal: AlN; face: (10-10); cover of the other sites: none)", "what_changes": "the site", "about": "These values are gathered from the members' own records, and the series may have further members that aren't given here. A pair of members is compared in the methods that have both. The methods disagree on it if two put it in opposite orders, each by more than any stated margin, and it's otherwise too close to tell if one is within that margin. Signs are counted likewise. A percentage is null where the mean size is within the margin. Agreement between methods doesn't show that they're right.", "quantities": [{"quantity": "the reaction energy, in eV", "methods_and_checks": ["Plane-wave PAW DFT on slabs in the DFT code, with no zero-point terms. A learned potential proposed the structures, r²SCAN+rVV10 converged them, and any other method is a single point on those. This sort of step missed our check against measurements. Against 3 measured activation energies of hydrides' and HCl's sticking on Si(001) and Ge(001), with zero-point terms added and the lowest of our mechanisms for each, r²SCAN+rVV10 was off by 0.33 eV on average (98% of their mean size), and too low in each. On the same structures the error was 0.26 eV (77%) in HSE06-D3(BJ), 0.21 eV (62%) in rev-vdW-DF2, 0.19 eV (57%) in RPBE. An apparent activation energy of sticking is only a rough measure of the saddle's energy from the gas. RPBE has no dispersion term, so can put a state that dispersion binds, as it does a large adsorbed molecule, far too high. The methods' agreement is therefore also counted without it."], "members": [{"member": "at two bonded surface atoms (bare Al and bare N)", "note": "Its own record lists a doubt.", "r²SCAN+rVV10": -2.63, "HSE06-D3(BJ)": -2.84, "rev-vdW-DF2": -2.34, "RPBE": -1.25, "ωB97M-V": -2.67}, {"member": "at two top atoms that face each other across a trough (bare Al and bare N)", "r²SCAN+rVV10": -2.55, "HSE06-D3(BJ)": -2.73, "rev-vdW-DF2": -2.2, "RPBE": -1.01, "ωB97M-V": -2.6}], "agreement": {"margin": 0.03, "all methods but RPBE": {"on_each_member's_sign": {"agree": 2, "disagree": 0}, "on_each_pair's_order": {"agree": 1, "disagree": 0}}, "all methods": {"on_each_member's_sign": {"agree": 2, "disagree": 0}, "on_each_pair's_order": {"agree": 1, "disagree": 0}}, "HSE06-D3(BJ) against r²SCAN+rVV10": {"on_each_member's_sign": {"agree": 2, "disagree": 0}, "on_each_pair's_order": {"agree": 1, "disagree": 0}, "mean_difference": -0.195, "mean_absolute_difference_as_percent_of_the_mean_size": 7.5, "mean_absolute_difference_in_changes_between_members_as_percent_of_their_mean_size": 37.5}, "rev-vdW-DF2 against r²SCAN+rVV10": {"on_each_member's_sign": {"agree": 2, "disagree": 0}, "on_each_pair's_order": {"agree": 1, "disagree": 0}, "mean_difference": 0.32, "mean_absolute_difference_as_percent_of_the_mean_size": 12.4, "mean_absolute_difference_in_changes_between_members_as_percent_of_their_mean_size": 75.0}, "ωB97M-V against r²SCAN+rVV10": {"on_each_member's_sign": {"agree": 2, "disagree": 0}, "on_each_pair's_order": {"agree": 1, "disagree": 0}, "mean_difference": -0.045, "mean_absolute_difference_as_percent_of_the_mean_size": 1.7, "mean_absolute_difference_in_changes_between_members_as_percent_of_their_mean_size": 12.5}, "RPBE against r²SCAN+rVV10": {"on_each_member's_sign": {"agree": 2, "disagree": 0}, "on_each_pair's_order": {"agree": 1, "disagree": 0}, "mean_difference": 1.46, "mean_absolute_difference_as_percent_of_the_mean_size": 56.4, "mean_absolute_difference_in_changes_between_members_as_percent_of_their_mean_size": 200.0}}}]}